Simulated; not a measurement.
{"formula": "ScAl3", "space_group": "Pm-3m", "property": "the elastic constants, and the bulk, shear and Young's moduli", "method": {"name": "small strains, starting from the crystal as relaxed in LAK", "program": "VASP 6.6.1", "run_in": "LAK", "as_run": ["VASP strained the relaxed crystal, in LAK."], "in_general": "The cell is strained slightly along each independent direction, its atoms are relaxed, and the elastic constants are read from the stresses, in the ground state's own method and magnetic order. The moduli are Hill's means for a dense polycrystal at 0 K. They say how a perfect crystal gives at first, and nothing of when it yields or breaks. Our DFT code, VASP or ABINIT gives the forces and stresses, and our own scripts fit the constants to them. Outside our DFT code they also relax the atoms, and they correct VASP's stress for its cutoff."}, "notes": ["VASP strained the relaxed crystal, in LAK."], "structure": {"cell": {"a": 4.097}, "sites": [["Sc", "1a", 0, 0, 0], ["Al", "3c", 0, 0.5, 0.5]], "relaxed_in": "LAK", "starting_structure": "a calculated one from the Materials Project"}, "values": {"bulk_modulus_in_GPa": 98, "shear_modulus_in_GPa": 82, "Young's_modulus_in_GPa": 192}, "notes_on_the_results": {"notes": ["Elastic constants in GPa (atoms relaxed under strains of about 2%): C₁₁ = 204, C₁₂ = 44.5, C₄₄ = 83.1.", "A polycrystal, by Hill's mean: bulk modulus 97.8 GPa, shear modulus 81.8 GPa, Young's modulus 192 GPa, Poisson's ratio 0.17."]}, "run_times": {"this_calculation": ["The learned potential PET-OMat, finite-difference Hessian to precondition DFT's relaxation, 2 runs (4 atoms): 1 s each on 4 vCPUs (AMD EPYC).", "VASP, LAK relaxation in a fixed cell for the elastic constants, 2 runs (4 atoms, 18×18×18 k-mesh, 1 step): 3.0 to 4.5 min each on 16 vCPUs.", "Together these used 2.0 vCPU-hours."]}}